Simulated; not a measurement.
{"molecule": "Cr(CO)4(PH3)", "what": "How tetracarbonyl(phosphine)chromium ionises, takes up an electron and breaks into ions, in the gas", "formula": "C4H3CrO4P", "ligands": {"CO": "carbonyl", "PH3": "phosphine"}, "about": "Each species is calculated as one molecule in vacuum, in its lowest form found. Molecules are chosen to fill series, and some have never been made.", "series": ["The ions of M(CO)4(PH3), in the gas", "The ions of Cr(CO)4L (L neutral), in the gas", "Ions by the loss of CO from M(CO)4(PH3), in the gas", "Ions by the loss of CO from Cr(CO)4L (L neutral), in the gas", "Ions by the loss of PH3 from M(CO)4(PH3), in the gas", "Ions by the loss of L from Cr(CO)4L (L neutral), in the gas"], "method": {"program": "PySCF 2.15.1, with density fitting. Our own code converges most of its orbitals, by direct minimisation, moves the atoms, and does some of its sums in a faster order.", "structures": "Relaxed in ωB97X-D3(BJ) and def2-TZVP (def2-SVP on C and H past 12 atoms), with core potentials beyond Kr, and with diffuse s and p functions for an anion. Differences of its forces gave the harmonic vibrations. Hirshfeld's charges and spins rest on spherical, spin-restricted Hartree–Fock atoms in their ground configurations, with fractional fillings.", "search": "A neutral's shapes, conformers and spins were searched with the learned potential OrbMol-v2, and then with DFT. Each ion was relaxed in its likely spins, first in def2-SVP, from the neutral's structure, from forms that the potential proposed and, with up to 8 atoms, from stretched and bent ones. It's the lowest form that any start reached, even if its bonds changed. Other isomers weren't searched for, and may lie lower.", "energies": "Differences of single points on those structures, with all electrons and scalar relativity (X2C), in x2c-TZVPPall with diffuse s, p and d functions (on H, x2c-TZVPall with a diffuse s). Each electronic state is the lowest found in ωB97X-D3(BJ), and the other methods start from it. Open shells are unrestricted, and so is a singlet where that was found to lower it. The main method is ωB97M-V, whose VV10 term is added after convergence, and B2GP-PLYP is a double hybrid. Each species has the spin that is lowest in ωB97M-V, unless all three other functionals put another lower. PBE0, and r²SCAN more so, tend to spread a hole or an extra electron too widely, which makes such ions too stable. An anion counts only if it holds its electron, in ωB97M-V and at its own structure, since the energy of one that doesn't depends on the basis.", "shared_terms": "Every method's value includes the same spin–orbit shift, from two-component X2C with Boettger's screening, in a split-valence basis, with 30% exact and 70% non-collinear Slater exchange, whose spin part is scaled where a transition metal's spin would otherwise change. In tests that scaling itself lowered a state by up to 0.14 eV (2% of an ionisation energy), and which states had it isn't recorded. The shift can also miss much of a degenerate level's lowering, which matters most in small radicals of heavy metals. Adiabatic values and thresholds are for 0 K, with the same unscaled zero-point energies. Vertical ones have none. An affinity is positive where the anion lies below the neutral.", "neutrals_whose_search_was_refined_in_PBE0-D3(BJ)_in_dft": ["Cr(CO)4(PH3)", "CO", "Cr(CO)4", "PH3"]}, "checks_against_measurements": ["On 24 measured vertical ionisation energies of transition metals' compounds (d⁰ and d¹⁰ halides and oxides, metallocenes and two carbonyls), ωB97M-V is off by a mean of 0.22 eV (2.3%), which passes the limit of 5% that was set beforehand, as do its trends. It had no case like this one, so this counts as unchecked.", "On 23 measured adiabatic ionisation energies of transition metals' compounds (small oxides, carbonyls, Cp compounds and three monofluorides), ωB97M-V is off by a mean of 0.22 eV (2.9%), which passes the limit of 5% that was set beforehand, as do its trends. It had no case like this one, so this counts as unchecked.", "On 36 measured adiabatic electron affinities of transition metals' compounds (mostly oxides and carbonyls, with only two halides), ωB97M-V is off by a mean of 0.20 eV (9.8%), which passes the limit of 12% that was set beforehand, as do its trends. It had no case like this one, so this counts as unchecked.", "On 14 measured vertical detachment energies (two thirds of them of metal halides' closed-shell anions), ωB97M-V is off by a mean of 0.13 eV (2.7%), but that is too few to judge. It gave no value for 1 more. Its mean signed error is -2.0%, and its largest is 0.22 eV. Its differences between related molecules are 17% off, and 5 of the 5 that are clearly not zero have the right sign. The other methods' mean errors are PBE0-D3(BJ) 11.1% on 14, r²SCAN-D4 15.0% on 14, B2GP-PLYP-D3(BJ) 5.4% on 14, CCSD(T) 1.2% on 14.", "On 16 measured thresholds of dissociative ionisation (of halomethanes, three hydrides and three carbonyls), ωB97M-V is off by a mean of 0.25 eV (2.1%), which passes the limit of 3% that was set beforehand, as do its trends. It had no case like this one, so this counts as unchecked.", "Vertical affinities and the other thresholds have no check of their own."], "check_of_the_search": "120 of these molecules, of up to 25 atoms, were drawn at random and calculated again from other starts, with twice the search. Of 63 main-group ones, 59 kept their ionisation energies and adiabatic affinity within 0.05 eV (about 0.5% of an ionisation energy), and in 1 a value changed by over 0.2 eV or only one search found the ion. Of 57 with a transition metal, 54 kept their ionisation energies and adiabatic affinity within 0.05 eV (about 0.5% of an ionisation energy), and in none a value changed by over 0.2 eV or only one search found the ion.", "check_in_a_second_code": "Psi4 1.11 repeated ωB97M-V's single points for 56 small molecules drawn at random, from its own first guess and with no search for the electronic state. Of 99 adiabatic ionisation energies and affinities, 88 agree within 0.02 eV (about 0.2% of an ionisation energy, or 1% of an affinity), and 9 differ by over 0.1 eV. In 8 of those Psi4's total energies are the higher, as they would be if it stopped in a higher state. The median difference is 0.3 meV. ", "doubts": ["Some of these results are doubtful; see the notes after them."], "ionisation": {"vertical_ionisation_energy": {"eV": {"ωB97M-V": 7.39, "PBE0-D3(BJ)": 7.62, "r²SCAN-D4": 7.84, "B2GP-PLYP-D3(BJ)": 8.47}, "agreement": "They agree on its sign, and span 1.08 eV (15% of ωB97M-V's).", "of_which_eV": {"spin–orbit": 0.0}}, "adiabatic_ionisation_energy": {"eV": {"ωB97M-V": 6.73, "PBE0-D3(BJ)": 7.17, "r²SCAN-D4": 7.73, "B2GP-PLYP-D3(BJ)": 8.63}, "agreement": "They agree on its sign, and span 1.90 eV (28% of ωB97M-V's).", "of_which_eV": {"zero-point": -0.09, "spin–orbit": 0.0}}, "the_ion's_relaxation_from_the_neutral's_structure_in_ωB97M-V_eV": -0.57, "the_orbital_that_is_emptied_in_ωB97M-V": {"percent_on": {"Cr 3d": 74, "O 2p": 13, "C 2p": 8}, "rms_radius_Å": 1.6, "without_that_electron_it_is_a": "doublet"}}, "attachment": {"vertical_electron_affinity": {"eV": {"ωB97M-V": 1.26, "PBE0-D3(BJ)": 1.49, "r²SCAN-D4": 1.64, "B2GP-PLYP-D3(BJ)": 1.61}, "agreement": "They agree on its sign, and span 0.38 eV (30% of ωB97M-V's).", "of_which_eV": {"spin–orbit": 0.0}}, "adiabatic_electron_affinity": {"eV": {"ωB97M-V": 1.49, "PBE0-D3(BJ)": 1.78, "r²SCAN-D4": 1.97, "B2GP-PLYP-D3(BJ)": 1.32}, "agreement": "They agree on its sign, and span 0.65 eV (44% of ωB97M-V's).", "of_which_eV": {"zero-point": 0.03, "spin–orbit": 0.0}}, "anion's_vertical_detachment_energy": {"eV": {"ωB97M-V": 1.86, "PBE0-D3(BJ)": 2.08, "r²SCAN-D4": 2.19, "B2GP-PLYP-D3(BJ)": 1.63}, "agreement": "They agree on its sign, and span 0.56 eV (30% of ωB97M-V's).", "of_which_eV": {"spin–orbit": 0.0}}, "the_ion's_relaxation_from_the_neutral's_structure_in_ωB97M-V_eV": -0.2, "the_extra_electron's_orbital_in_the_relaxed_anion_in_ωB97M-V": {"percent_on": {"C 2p": 34, "Cr 3d": 33, "O 2p": 15, "beyond the free atoms' filled and partly filled shells": 6}, "rms_radius_Å": 2.0, "without_that_electron_it_is_a": "singlet"}}, "breaking": {"a_threshold_is": "The least energy that an electron has to bring, for two parts at rest in their lowest forms. An ion can appear later than that, since no barrier or rate of breaking is calculated, and attachment happens only at the molecule's resonances, which aren't calculated either. A negative threshold means that the step gives out energy. To break a bond into neutrals or an ion pair, an electron usually has to excite the molecule first, which can take several eV more than the energy given. Only the breaks that are listed were calculated, and another, such as one within a ligand or the loss of H2 or HX, may need less.", "breaks": [{"parts": [{"species": "Cr(CO)3(PH3)", "name": "tricarbonyl(phosphine)chromium", "spins": {"Cr(CO)3(PH3)": "singlet", "Cr(CO)3(PH3)⁺": "sextet", "Cr(CO)3(PH3)⁻": "doublet"}, "in_ωB97M-V_eV": {"adiabatic ionisation energy": 5.64, "adiabatic electron affinity": 1.06}}, {"species": "CO", "name": "carbon monoxide", "spins": {"CO": "singlet", "CO⁺": "doublet"}, "in_ωB97M-V_eV": {"adiabatic ionisation energy": 14.21}, "notes": ["No form of CO⁻ was found that holds its electron and lies less than 1 eV above CO, in ωB97X-D3(BJ) and without zero-point energy."]}], "thresholds": [{"bond dissociation energy at 0 K": "Cr(CO)4(PH3) → Cr(CO)3(PH3) + CO", "eV": {"ωB97M-V": 1.57, "PBE0-D3(BJ)": 1.84, "r²SCAN-D4": 1.94, "B2GP-PLYP-D3(BJ)": 1.9}, "agreement": "They agree on its sign, and span 0.37 eV (24% of ωB97M-V's).", "of_which_eV": {"zero-point": -0.1, "spin–orbit": 0.0}}, {"dissociative ionisation": "e⁻ + Cr(CO)4(PH3) → Cr(CO)3(PH3)⁺ + CO + 2 e⁻", "eV": {"ωB97M-V": 7.2, "PBE0-D3(BJ)": 8.01, "r²SCAN-D4": 8.85, "B2GP-PLYP-D3(BJ)": 9.21}, "agreement": "They agree on its sign, and span 2.01 eV (28% of ωB97M-V's).", "of_which_eV": {"zero-point": -0.24, "spin–orbit": 0.0}, "dissociation_energy_of_Cr(CO)4(PH3)⁺_into_these_in_ωB97M-V_eV": 0.47}, {"dissociative ionisation": "e⁻ + Cr(CO)4(PH3) → Cr(CO)3(PH3) + CO⁺ + 2 e⁻", "eV": {"ωB97M-V": 15.78, "PBE0-D3(BJ)": 15.81, "r²SCAN-D4": 15.77, "B2GP-PLYP-D3(BJ)": 15.92}, "agreement": "They agree on its sign, and span 0.15 eV (1% of ωB97M-V's).", "of_which_eV": {"zero-point": -0.1, "spin–orbit": 0.0}, "dissociation_energy_of_Cr(CO)4(PH3)⁺_into_these_in_ωB97M-V_eV": 9.05}, {"dissociative attachment": "e⁻ + Cr(CO)4(PH3) → Cr(CO)3(PH3)⁻ + CO", "eV": {"ωB97M-V": 0.51, "PBE0-D3(BJ)": 0.51, "r²SCAN-D4": 0.42, "B2GP-PLYP-D3(BJ)": 1.23}, "agreement": "They agree on its sign, and span 0.81 eV (159% of ωB97M-V's).", "of_which_eV": {"zero-point": -0.15, "spin–orbit": 0.0}, "dissociation_energy_of_Cr(CO)4(PH3)⁻_into_these_in_ωB97M-V_eV": 2.0}, {"ion pair": "e⁻ + Cr(CO)4(PH3) → Cr(CO)3(PH3)⁻ + CO⁺ + e⁻", "eV": {"ωB97M-V": 14.72, "PBE0-D3(BJ)": 14.49, "r²SCAN-D4": 14.25, "B2GP-PLYP-D3(BJ)": 15.26}, "agreement": "They agree on its sign, and span 1.01 eV (7% of ωB97M-V's).", "of_which_eV": {"zero-point": -0.15, "spin–orbit": 0.0}}]}, {"parts": [{"species": "Cr(CO)4", "name": "tetracarbonylchromium", "spins": {"Cr(CO)4": "singlet", "Cr(CO)4⁺": "sextet", "Cr(CO)4⁻": "doublet"}, "in_ωB97M-V_eV": {"adiabatic ionisation energy": 6.25, "adiabatic electron affinity": 1.51}}, {"species": "PH3", "name": "phosphine", "spins": {"PH3": "singlet", "PH3⁺": "doublet"}, "in_ωB97M-V_eV": {"adiabatic ionisation energy": 9.85}, "notes": ["No form of PH3⁻ was found that holds its electron and lies less than 1 eV above PH3, in ωB97X-D3(BJ) and without zero-point energy."]}], "thresholds": [{"bond dissociation energy at 0 K": "Cr(CO)4(PH3) → Cr(CO)4 + PH3", "eV": {"ωB97M-V": 1.27, "PBE0-D3(BJ)": 1.46, "r²SCAN-D4": 1.44, "B2GP-PLYP-D3(BJ)": 1.67}, "agreement": "They agree on its sign, and span 0.40 eV (31% of ωB97M-V's).", "of_which_eV": {"zero-point": -0.11, "spin–orbit": 0.0}}, {"dissociative ionisation": "e⁻ + Cr(CO)4(PH3) → Cr(CO)4⁺ + PH3 + 2 e⁻", "eV": {"ωB97M-V": 7.53, "PBE0-D3(BJ)": 8.35, "r²SCAN-D4": 9.14, "B2GP-PLYP-D3(BJ)": 9.57}, "agreement": "They agree on its sign, and span 2.04 eV (27% of ωB97M-V's).", "of_which_eV": {"zero-point": -0.26, "spin–orbit": 0.0}, "dissociation_energy_of_Cr(CO)4(PH3)⁺_into_these_in_ωB97M-V_eV": 0.8}, {"dissociative ionisation": "e⁻ + Cr(CO)4(PH3) → Cr(CO)4 + PH3⁺ + 2 e⁻", "eV": {"ωB97M-V": 11.12, "PBE0-D3(BJ)": 11.18, "r²SCAN-D4": 11.12, "B2GP-PLYP-D3(BJ)": 11.35}, "agreement": "They agree on its sign, and span 0.23 eV (2% of ωB97M-V's).", "of_which_eV": {"zero-point": -0.13, "spin–orbit": 0.0}, "dissociation_energy_of_Cr(CO)4(PH3)⁺_into_these_in_ωB97M-V_eV": 4.39}, {"dissociative attachment": "e⁻ + Cr(CO)4(PH3) → Cr(CO)4⁻ + PH3", "eV": {"ωB97M-V": -0.24, "PBE0-D3(BJ)": -0.36, "r²SCAN-D4": -0.57, "B2GP-PLYP-D3(BJ)": -0.06}, "agreement": "They agree on its sign, and span 0.51 eV (212% of ωB97M-V's).", "of_which_eV": {"zero-point": -0.15, "spin–orbit": 0.0}, "dissociation_energy_of_Cr(CO)4(PH3)⁻_into_these_in_ωB97M-V_eV": 1.25}, {"ion pair": "e⁻ + Cr(CO)4(PH3) → Cr(CO)4⁻ + PH3⁺ + e⁻", "eV": {"ωB97M-V": 9.61, "PBE0-D3(BJ)": 9.36, "r²SCAN-D4": 9.1, "B2GP-PLYP-D3(BJ)": 9.62}, "agreement": "They agree on its sign, and span 0.52 eV (5% of ωB97M-V's).", "of_which_eV": {"zero-point": -0.16, "spin–orbit": 0.0}}]}], "notes": ["In ωB97M-V the lowest dissociative ionisation here is e⁻ + Cr(CO)4(PH3) → Cr(CO)3(PH3)⁺ + CO + 2 e⁻, at 7.20 eV. It's the lowest in the other methods too.", "In ωB97M-V the lowest dissociative attachment here is e⁻ + Cr(CO)4(PH3) → Cr(CO)4⁻ + PH3, at -0.24 eV. It's the lowest in the other methods too."]}, "structures": [{"species": "Cr(CO)4(PH3)", "spin": "singlet", "in_ωB97X-D3(BJ)": {"parts": [{"part": "Cr", "count": 1, "Hirshfeld_charge_e": 0.23}, {"part": "CO", "count": 2, "distances_Å": {"Cr–C": 1.901}, "Hirshfeld_charge_e": -0.08}, {"part": "CO", "count": 1, "distances_Å": {"Cr–C": 1.834}, "Hirshfeld_charge_e": -0.14}, {"part": "CO", "count": 1, "distances_Å": {"Cr–C": 1.877}, "Hirshfeld_charge_e": -0.1}, {"part": "PH3", "count": 1, "distances_Å": {"Cr–P": 2.315}, "Hirshfeld_charge_e": 0.17}], "angles_degrees": {"C–Cr–C": [89, 90, 91, 178], "C–Cr–P": [90, 92, 177]}, "zero_point_energy_eV": 1.698, "atoms_Å": "Cr 0.000 0.000 0.000; C 1.764 0.131 -0.698; O 2.797 0.205 -1.185; C -0.639 -0.168 -1.711; O -1.042 -0.284 -2.785; C -1.780 -0.150 0.651; O -2.875 -0.246 0.972; C -0.178 1.867 -0.083; O -0.305 3.002 -0.183; P 0.262 -2.291 0.212; H -0.863 -3.134 0.084; H 0.763 -2.847 1.415; H 1.120 -2.978 -0.671"}}, {"species": "Cr(CO)4(PH3)⁺", "spin": "quartet", "⟨S²⟩_in_ωB97M-V": 3.82, "spins_relaxed": ["doublet", "quartet"], "electronic_energies_of_other_low_spins_over_this_one_eV": {"doublet": {"ωB97M-V": 0.16, "PBE0-D3(BJ)": 0.12, "r²SCAN-D4": -0.1, "B2GP-PLYP-D3(BJ)": -0.34}}, "starts_relaxed": {"by the learned potential": 51, "by DFT": 6}, "in_ωB97X-D3(BJ)": {"parts": [{"part": "Cr", "count": 1, "Hirshfeld_charge_e": 0.29, "Hirshfeld_spin": 2.63}, {"part": "CO", "count": 4, "distances_Å": {"Cr–C": 2.024}, "Hirshfeld_charge_e": 0.1, "Hirshfeld_spin": 0.07}, {"part": "PH3", "count": 1, "distances_Å": {"Cr–P": 2.516}, "Hirshfeld_charge_e": 0.3, "Hirshfeld_spin": 0.1}], "angles_degrees": {"C–Cr–C": [89, 163], "C–Cr–P": [98, 99]}, "zero_point_energy_eV": 1.604, "atoms_Å": "Cr 0.000 0.000 0.000; C -0.752 0.101 -1.876; O -1.158 0.129 -2.928; C 0.452 0.417 1.926; O 0.715 0.629 3.002; C -1.776 -0.736 0.628; O -2.758 -1.165 0.979; C 1.488 1.246 -0.574; O 2.335 1.916 -0.898; P 1.257 -2.167 -0.238; H 2.662 -2.108 -0.305; H 1.104 -3.133 0.775; H 0.993 -2.960 -1.371"}}, {"species": "Cr(CO)4(PH3)⁻", "spin": "doublet", "⟨S²⟩_in_ωB97M-V": 0.76, "spins_relaxed": ["doublet", "quartet"], "starts_relaxed": {"by the learned potential": 22, "by DFT": 4}, "in_ωB97X-D3(BJ)": {"parts": [{"part": "Cr", "count": 1, "Hirshfeld_charge_e": 0.08, "Hirshfeld_spin": 0.39}, {"part": "CO", "count": 2, "distances_Å": {"Cr–C": 1.867}, "Hirshfeld_charge_e": -0.28, "Hirshfeld_spin": 0.22}, {"part": "CO", "count": 1, "distances_Å": {"Cr–C": 1.804}, "Hirshfeld_charge_e": -0.31, "Hirshfeld_spin": -0.02}, {"part": "CO", "count": 1, "distances_Å": {"Cr–C": 1.848}, "Hirshfeld_charge_e": -0.25, "Hirshfeld_spin": 0.11}, {"part": "PH3", "count": 1, "distances_Å": {"Cr–P": 2.254}, "Hirshfeld_charge_e": 0.02, "Hirshfeld_spin": 0.09}], "angles_degrees": {"C–Cr–C": [91, 92, 99, 162], "C–Cr–P": [89, 91, 176]}, "zero_point_energy_eV": 1.665, "atoms_Å": "Cr 0.000 0.000 0.000; C 1.838 0.050 -0.326; O 2.980 0.069 -0.561; C -0.578 -0.065 -1.708; O -0.953 -0.097 -2.817; C -1.652 -0.102 0.866; O -2.697 -0.179 1.377; C -0.068 1.847 0.036; O -0.125 3.009 0.016; P 0.130 -2.248 0.099; H -1.026 -3.045 -0.118; H 0.557 -2.990 1.240; H 0.962 -2.960 -0.807"}}], "notes_on_the_results": {"doubts": ["ωB97M-V lies 0.82 eV outside the other functionals' range for e⁻ + Cr(CO)4(PH3) → Cr(CO)4⁺ + PH3 + 2 e⁻ (and over 0.3 eV for the adiabatic ionisation energy and 1 more threshold), so the main value is unsure. In smaller compounds of transition metals where it did so, CCSD(T) usually lay towards the others.", "The double hybrid lies 0.89 eV outside the other functionals' range for the adiabatic ionisation energy (and over 0.6 eV for the vertical ionisation energy and 1 threshold). Either side may be wrong, as where one determinant describes a species badly.", "The methods disagree on the spin of Cr(CO)4(PH3)⁺: the doublet is lower in r²SCAN-D4 and B2GP-PLYP-D3(BJ), by up to 0.34 eV. The relaxed Cr(CO)4(PH3)⁺ is taken as the quartet in every method.", "In the reference determinant of B2GP-PLYP-D3(BJ), Cr(CO)4(PH3)⁺ is a mixture of spins (⟨S²⟩ is 4.06, against 3.75 for a pure quartet), which makes B2GP-PLYP-D3(BJ) less sure.", "In the reference determinant of B2GP-PLYP-D3(BJ), Cr(CO)4(PH3)⁻ is a mixture of spins (⟨S²⟩ is 1.08, against 0.75 for a pure doublet), which makes B2GP-PLYP-D3(BJ) less sure.", "The methods disagree on the spin of Cr(CO)3(PH3)⁺: the quartet is lower in r²SCAN-D4, by up to 0.08 eV. The relaxed Cr(CO)3(PH3)⁺ is taken as the sextet in every method.", "In the reference determinant of B2GP-PLYP-D3(BJ), Cr(CO)3(PH3)⁻ is a mixture of spins (⟨S²⟩ is 1.28, against 0.75 for a pure doublet), which makes B2GP-PLYP-D3(BJ) less sure.", "The methods disagree on the spin of Cr(CO)4⁺: the quartet is lower in PBE0-D3(BJ) and r²SCAN-D4, by up to 0.15 eV. The relaxed Cr(CO)4⁺ is taken as the sextet in every method.", "In the reference determinant of B2GP-PLYP-D3(BJ), Cr(CO)4⁻ is a mixture of spins (⟨S²⟩ is 0.96, against 0.75 for a pure doublet), which makes B2GP-PLYP-D3(BJ) less sure.", "In the reference determinant of B2GP-PLYP-D3(BJ), Cr(CO)4(PH3)⁻ at the neutral's structure is a mixture of spins (⟨S²⟩ is 0.93, against 0.75 for a pure doublet), which makes B2GP-PLYP-D3(BJ) less sure.", "In B2GP-PLYP-D3(BJ) the adiabatic ionisation energy is above the vertical one, by up to 0.25 eV in electronic energy, which a method's own lowest structures and states couldn't give. These are single points on ωB97X-D3(BJ)'s, so at least one of the two values is poor there.", "In B2GP-PLYP-D3(BJ) the vertical affinity is above the adiabatic one, by up to 0.32 eV in electronic energy, which a method's own lowest structures and states couldn't give. These are single points on ωB97X-D3(BJ)'s, so at least one of the two values is poor there."]}, "run_times": ["ωB97X-D3(BJ) relaxations of a neutral species, with its vibrations, and its single points in four functionals and with spin–orbit coupling, and its ions at that structure, its Hartree–Fock orbitals and its dipole in small fields, in PySCF, 3 runs (9 to 13 atoms): 1,021 to 1,845 s each on 8 vCPUs (AMD EPYC).", "search over the ions' shapes, conformers and spins, with the learned potential OrbMol-v2, 4 runs (4 to 13 atoms): 14 to 86 s each on 4 vCPUs (AMD EPYC, Intel Xeon).", "ωB97X-D3(BJ) relaxations of a cation, with its vibrations, and its single points in four functionals and with spin–orbit coupling, in PySCF, 3 runs (9 to 13 atoms): 1,890 to 2,156 s each on 8 vCPUs (AMD EPYC).", "ωB97X-D3(BJ) relaxations of an anion, with its vibrations, and its single points in four functionals and with spin–orbit coupling, in PySCF, 3 runs (9 to 13 atoms): 2,718 to 3,350 s each on 8 vCPUs (AMD EPYC, Intel Xeon).", "search over shapes, conformers and spins, with the learned potential OrbMol-v2 (11 atoms): 55 s on 4 vCPUs (AMD EPYC).", "ωB97X-D3(BJ) relaxations of a neutral species, with its vibrations, and its single points in four functionals and with spin–orbit coupling, and its ions at that structure, its Hartree–Fock orbitals and its dipole in small fields, in PySCF, 2 runs (2 to 4 atoms): 21 to 26 s each on 4 vCPUs (AMD EPYC).", "ωB97X-D3(BJ) relaxations of a cation, with its vibrations, and its single points in four functionals and with spin–orbit coupling, in PySCF, 2 runs (2 to 4 atoms): 25 to 26 s each on 4 vCPUs (AMD EPYC).", "ωB97X-D3(BJ) relaxations of an anion, in PySCF, 2 runs (2 to 4 atoms): 14 to 18 s each on 4 vCPUs (AMD EPYC)."]}